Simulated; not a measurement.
{"formula": "La6Rh2PtN", "space_group": "R3", "property": "optical response and colour of a metal", "method": {"name": "r²SCAN", "program": "dft", "known_error": "In our tests on 21 metals, its reflectance near 633 nm missed the measured one by 4 percentage points in the median, but by 19 to 28 in copper, TiN and AuAl₂, and in an earlier test by 38 in VN."}, "notes": ["The spectrum is that of independent particles, without local fields or spin–orbit coupling. The free electrons' damping isn't calculated, but taken as 0.1 eV. The transitions between bands are smeared by 0.1 eV, and their lifetimes, which would smooth peaks and dips, are left out.", "A reflectance is a flat surface's at normal incidence, and the colour is that of its mirror reflection in daylight. They and ε are means over polarisations. The film is free-standing and has that mean ε, and the sunlight is AM1.5G. The sphere is far smaller than the wavelength, and a value for a range is a mean over photon energy. The dip is the lowest clear local minimum from 390 to 750 nm, and its place is only rough.", "r²SCAN misplaces the f levels of La, so the transitions from or to them are unreliable.", "The lowest plasmon is taken as the first energy at which ε₁ rises through zero with an ε₂ under 2, or under 5 if that zero is sharp. The strongest peak of energy loss can lie far higher. Over 8 eV ε₁ often grazes zero, so the plasmon can be many eV wide, and another zero could have counted. Its energy hasn't been tested against measurement."], "structure": {"cell": {"a": 7.05, "c": 19.639}, "sites": [["La", "9b", 0.0042, 0.7031, 0], ["La", "9b", 0.0137, 0.3136, 0.1601], ["Rh", "3a", 0, 0, 0.4125], ["Rh", "3a", 0, 0, 0.8983], ["Pt", "3a", 0, 0, 0.587], ["N", "3a", 0, 0, 0.0861]], "relaxed_in": "r²SCAN", "starting_structure": "a calculated one from the Alexandria database"}, "values": {"unscreened_plasma_energy_of_free_electrons_eV": 1.46, "polarisation_of_plasmon_and_onset": "none, as they are those of the mean ε", "lowest_plasmon_eV": 10.78, "interband_onset_eV": null, "reflectance_percent": {"450 nm": 40, "550 nm": 44, "633 nm": 46, "650 nm": 46}, "permittivity_at_633_nm": {"ε1": 1.3, "ε2": 14}, "dip_in_reflectance": {"wavelength_nm": 440, "reflectance_percent": 40}, "interband_ε2": {"0.5 eV": 69, "0.75 eV": 44, "1 eV": 31, "1.25 eV": 23, "1.5 eV": 20, "2 eV": 14, "3 eV": 12, "5 eV": 7.4}, "colour_CIELAB": {"L*": 72, "a*": 2, "b*": 4, "C*": 5}, "sunlight_absorbed_by_an_opaque_piece_percent": 49, "daylight_through_a_10_nm_film_percent": 34, "width_of_hyperbolic_range_eV": 0.0, "absorption_of_a_small_sphere_in_water_um2_per_um3": {"400 to 700 nm": 17, "700 to 1350 nm": 6.8}, "mean_interband_ε2_from_800_to_2500_nm": 34}, "ground_state": {"method": "r²SCAN", "program": "dft", "energy_above_hull_meV_per_atom": 96, "magnetic_order": "none"}, "notes_on_the_results": {"notes": ["The free electrons' plasma energy is 1.46 eV (1.5 across c and 1.4 along c). The mean ε₁ first rises through zero at 1.76 eV, but with an ε₂ of 14 that is too damped to count as a plasmon. The lowest zero that is sharp, or has little loss, is the plasmon at 10.78 eV.", "The mean ε₂ of the transitions between bands is already over 1 at 0.3 eV, the lowest energy that is looked at, so no onset is given. A clear window, in which it stays under 1 just above the plasmon, is looked for only where the plasmon lies under 5 eV.", "At 633 nm, by axis, ε is 2.1 + 13i across c and −0.18 + 15i along c. Depending on the polarisation, it reflects 45% across c and 50% along c, a contrast of 5 points.", "The absorption of a small sphere of it in water has no strong, clear peak between 0.5 and 5 eV, but rises to 70 μm² per μm³ by 5 eV. The sphere's plasmon needs ε₁ near −3.5 and a small ε₂.", "From 1.65 eV to 2.40 eV, ε₁ is negative for one polarisation and positive for another, and that is the widest of several such stretches. But to count as hyperbolic it has to be larger in size than ε₂ in both, and no such range is 0.05 eV wide. Within that stretch it comes nearest at 2.28 eV, where ε is 2.2 + 12i across c and −1.3 + 13i along c."]}, "run_times": {"this_property": ["r²SCAN single point with independent-particle optics (10 atoms, 6×6×6 k-mesh, 226 bands, k·p interpolation between the k-points): 3.8 min on 4 vCPUs (AMD EPYC)."]}}